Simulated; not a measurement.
{"formula": "MnAuTe4", "space_group": "C2/m", "property": "band gap", "method": {"name": "HSE06, without phonons or spin–orbit coupling", "program": "dft", "known_error": "In our tests HSE06 left no gap in two magnets that are measured to have one of about 1 eV or more."}, "notes": ["The calculation keeps the crystal's symmetry, so it could miss a gap that needs orbitals or charges to order, or atoms to pair.", "The remaining notes are on the crystal's structure and ground state.", "r²SCAN+rVV10 can give a metal moments that are too large, or that the real one lacks, and can choose the wrong order."], "caution": "The crystal's structure or ground state is in some doubt; see the notes after the results.", "values": {"band_gap_eV": 0.0}, "structure": {"cell": {"a": 13.257, "b": 4.032, "c": 7.208, "beta": 123.71}, "sites": [["Mn", "2a", 0, 0, 0], ["Au", "2d", 0, 0.5, 0.5], ["Te", "4i", 0.1537, 0, 0.8475], ["Te", "4i", 0.3775, 0, 0.6944]], "relaxed_in": "r²SCAN+rVV10", "starting_structure": "a calculated one from the Alexandria database"}, "ground_state": {"method": "r²SCAN+rVV10", "program": "dft", "energy_above_hull_meV_per_atom": 31, "band_gap_eV": 0.0, "band_gap_with_spin_orbit_eV": 0.0, "magnetic_order": "ferromagnetic", "kind_of_order_is_decided_in_this_method": false}, "notes_on_the_results": {"notes": ["Neither spin has a gap at the Fermi level in HSE06.", "The remaining notes are on the crystal's structure and ground state.", "Another structure of this formula, one built by analogy with a form of AuCrTe₄, in space group P2/m, lies 18 meV per atom below the crystal.", "The magnetic order is undecided, since the lowest states are too close to rank with confidence."]}, "run_times": {"this_property": ["HSE06 single point with band energies, 2 runs (6 atoms, 108 k-points, bands at 10 k-points, spin-polarised): 33 to 46 s each on 16 vCPUs (AMD EPYC).", "PBEsol+U single point, 2 runs (6 atoms, 24 k-points, spin-polarised): 6 to 7 s each on 4 vCPUs (Intel Xeon).", "PBEsol+U search for the lowest filling of the orbitals (6 atoms, 24 k-points, spin-polarised, light settings): 6 s on 4 vCPUs (Intel Xeon).", "Together these used 22 vCPU-minutes."]}}